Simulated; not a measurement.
{"formula": "Ag4F3", "space_group": "Amm2", "property": "electric field gradients and quadrupole couplings", "method": {"name": "r²SCAN", "program": "dft", "known_error": "In our tests on 74 crystals, 83 quadrupole couplings of various elements lay typically 10% from the measured ones, and within 25% four times in five, though small ones can be far off."}, "notes": ["The gradients are for atoms at rest. Vzz is the tensor's principal value of largest size. A site's number counts its element's sites in the structure's order."], "caution": "Some of these results are doubtful; see the notes after them.", "structure": {"cell": {"a": 3.353, "b": 3.105, "c": 19.534}, "sites": [["Ag", "2a", 0, 0, 0], ["Ag", "2a", 0, 0, 0.2549], ["Ag", "2b", 0.5, 0, 0.4135], ["Ag", "2b", 0.5, 0, 0.5882], ["F", "2a", 0, 0, 0.1303], ["F", "2a", 0, 0, 0.8615], ["F", "2b", 0.5, 0, 0.7336]], "relaxed_in": "r²SCAN", "starting_structure": "a calculated one from the Alexandria database"}, "values": {"sites": {"Ag1": {"Vzz_1e21_V_per_m2": -0.95, "asymmetry": 0.57, "Vzz_axis": "along a"}, "Ag2": {"Vzz_1e21_V_per_m2": -1.88, "asymmetry": 0.25, "Vzz_axis": "along c (towards a neighbouring F)"}, "Ag3": {"Vzz_1e21_V_per_m2": 2.1, "asymmetry": 0.51, "Vzz_axis": "along c"}, "Ag4": {"Vzz_1e21_V_per_m2": 3.33, "asymmetry": 0.56, "Vzz_axis": "along c"}, "F1": {"Vzz_1e21_V_per_m2": 1.1, "asymmetry": 0.36}, "F2": {"Vzz_1e21_V_per_m2": -1.27, "asymmetry": 0.38}, "F3": {"Vzz_1e21_V_per_m2": -6.56, "asymmetry": 0.63}}}, "ground_state": {"method": "r²SCAN", "program": "dft", "energy_above_hull_meV_per_atom": 72, "magnetic_order": "none", "kind_of_order_is_decided_in_this_method": false}, "notes_on_the_results": {"notes": ["At Ag1, a coarser mesh of k-points changes the gradient by 15%.", "At Ag2, a coarser mesh of k-points changes the gradient by 6%.", "By Löwdin's projections, Ag2's d orbitals hold 9.80 electrons, and dxy + dx²−y² − (dxz + dyz)/2 − dz² is −0.12, with z along the axis of Vzz; Ag3's d orbitals hold 9.89 electrons, and dxy + dx²−y² − (dxz + dyz)/2 − dz² is +0.02, with z along the axis of Vzz; Ag4's d orbitals hold 9.88 electrons, and dxy + dx²−y² − (dxz + dyz)/2 − dz² is +0.03, with z along the axis of Vzz. These counts move charge from anions to cations, so they compare only between sites with like neighbours, and to about 0.03 electron. A positive imbalance makes Vzz more positive, but uneven p orbitals, which aren't counted, often outweigh it.", "At F1, F2 and F3, a coarser mesh of k-points may change the gradient by up to a quarter, or by 0.04 × 10²¹ V/m² where it is small.", "The remaining notes are on the crystal's structure and ground state.", "Another structure of this formula, one from our own calculations in space group Cm, lies 67 meV per atom below the crystal."]}, "run_times": {"this_property": ["r²SCAN single point with electric field gradients, 2 runs (7 atoms): 19 s (1,760 k-points) and 37 s (4,320 k-points) on 16 vCPUs (AMD EPYC).", "r²SCAN single point (7 atoms, 880 k-points): 46 s on 4 vCPUs (AMD EPYC).", "Together these used 18 vCPU-minutes."]}}